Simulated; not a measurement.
{"formula": "CoCr2O4", "space_group": "Fd-3m", "property": "relaxed structure and ground state", "method": {"name": "PBEsol", "program": "dft", "in_general": "The crystal is relaxed with density functional theory in a plane-wave PAW code, using PBEsol, a GGA functional, with spin. DFT starts from a learned potential's guess (PET-MAD or PET-OMat) where that lies near the starting structure, and from the starting structure too where the guess goes far. A few collinear magnetic orders are tried wherever a moment survives, and the relaxation keeps the starting symmetry unless such an order lowers it. All this is at 0 K, for perfectly ordered crystals, without zero-point energy, spin–orbit coupling, a Hubbard U or long-range dispersion forces."}, "values": {"volume_Å3_per_atom": 9.9, "density_g_per_cm3": 5.44, "formation_energy_eV_per_atom": -1.654, "band_gap_eV": 0.24, "least_direct_gap_eV": 0.3, "magnetic_order": "ferrimagnetic", "net_spin_moment_μB_per_formula_unit": 0.0, "largest_atomic_spin_moment_μB": 2.23}, "structure": {"origin_choice": 2, "cell": {"a": 8.216}, "sites": [["Co", "8a", 0.125, 0.125, 0.125], ["Cr", "16d", 0.5, 0.5, 0.5], ["O", "32e", 0.2603, 0.2603, 0.2603]], "relaxed_in": "PBEsol", "starting_structure": "a measured one from the Crystallography Open Database", "before_relaxation": {"space_group": "Fd-3m", "origin_choice": 2, "cell": {"a": 8.335}, "sites": [["Co", "8a", 0.125, 0.125, 0.125], ["Cr", "16d", 0.5, 0.5, 0.5], ["O", "32e", 0.261, 0.261, 0.261]]}}, "measured": ["Measured at an unlisted temperature: a = 8.335 Å (Polyhedron, 1986; COD 9013147). The relaxed volume is 4.2% smaller. In the measured cell, the relaxed fractional coordinates put every atom within 0.01 Å of its measured place."], "notes_on_the_results": {"notes": ["Relaxed CoCr₂O₄: space group Fd-3m, 14 atoms in the primitive cell, 9.90 Å³ per atom, 5.44 g/cm³", "Neighbours: Co has 4 O at 1.93 Å [CoO₄ tetrahedron]. Cr has 6 O at 1.97 Å [CrO₆ octahedron, angles 85 to 95°]. O has 1 Co at 1.93 Å and 3 Cr at 1.97 Å. The shortest Cr–Cr distance is 2.90 Å, Co–Cr 3.41 Å and Co–Co 3.56 Å.", "Formation energy: −1.654 eV per atom, from ferromagnetic hcp Co (space group P6_3/mmc), bcc Cr (space group Im-3m) and O₂ molecules.", "Magnetism: ferrimagnetic, with no net moment. Spins are opposed in half of the Cr–Cr pairs at 2.90 Å and in 3/4 of the Co–Cr pairs at 3.41 Å. The moments within atomic spheres, whose radii are about 0.4 of each atom's shortest bond and so grow with it, are Co 2.15; Cr 2.23 and −2.21; O 0.06 μB.", "This is the lowest state found from 11 collinear starts. On the structure relaxed from parallel spins, rougher runs with fewer k-points give the states these energies in meV per Co or Cr atom, by the share of pairs that are opposed: Co opposed to Cr (none of Cr–Cr at 2.93 Å, all of Co–Cr at 3.44 Å and none of Co–Co at 3.59 Å), −181; this order (half of Cr–Cr at 2.93 Å, 3/4 of Co–Cr at 3.44 Å and none of Co–Co at 3.59 Å), −176; 2/3 of Cr–Cr at 2.93 Å, half of Co–Cr at 3.44 Å and all of Co–Co at 3.59 Å, −154; parallel, 0. With each relaxed and with the full k-points, this state lies 194 meV per Co or Cr atom below parallel spins. The order that is lowest in the list ends 6.7 meV per Co or Cr atom above this one. The list leaves out further states, from −152 up.", "This order strains the crystal by up to 2.0% and shifts atoms by up to 0.02 Å, which is averaged out in the structure above.", "Band gap (PBEsol): 0.24 eV, indirect, from a point near k = (0.75, 0.46, 0.13) to X. Both edges belong to the spin of the negative moments. The least direct gap within one spin is 0.30 eV, at X. Here k is in the reciprocal axes of the conventional cell."]}, "run_times": {"this_calculation": ["PBEsol single point, 18 runs: from 5 s (14 atoms, 4×4×4 k-mesh, spin-polarised) to 57 s (28 atoms, 64 k-points, spin-polarised, light settings) on 4 vCPUs, summing to 6.2 min.", "PBEsol single point (28 atoms, 64 k-points, spin-polarised, light settings): 9 s on 16 vCPUs (AMD EPYC).", "PBEsol relaxation, 2 runs (spin-polarised, 7 steps): 28 s (14 atoms, 7×7×7 k-mesh) and 1.9 min (28 atoms, 64 k-points) on 16 vCPUs.", "PBEsol relaxation, 2 runs (14 atoms, 5×5×5 k-mesh, spin-polarised): 23 s (5 steps) and 1.8 min (6 steps) on 4 vCPUs.", "PBEsol single point with band energies (14 atoms, 7×7×7 k-mesh, bands at 115 k-points, spin-polarised): 34 s on 16 vCPUs (AMD EPYC).", "PBEsol single point with band energies (14 atoms, 7×7×7 k-mesh, bands at 25 k-points, spin-polarised): 48 s on 4 vCPUs (AMD EPYC).", "Together these used 87 vCPU-minutes."]}}